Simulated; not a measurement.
{"fragment": "SiH2Cl", "formula": "SiH2Cl", "covered_by": "PF3*, 3 in the cell, or 2.6 a nm²", "face": "NiSi(111)", "about": "Part of a network of reactions for the thermal atomic layer deposition of NiSi on itself. The slab was cut from the crystal at rev-vdW-DF2's lattice (a = 5.156, b = 3.364, c = 5.600 Å), and is 8.2 Å thick, with its lowest 57% of atoms held and Ni and Si outermost. In rev-vdW-DF2 it had the lowest surface energy, by only 1 to 3%, of 39 endings of 9 low-index faces that aren't polar, each in its smallest cell, at chemical potentials midway between those of the film's equilibria with its two neighbouring solids. In rev-vdW-DF2's tests of this slab with Cl, CO and an adatom, a finer k-mesh than the energies' moved an energy of adsorption by up to 0.01 eV (0.8%), a wider cell (where the site was the same) by 0.009 eV (0.7%), and more held layers by 0.03 eV (2.3%), where the percentages are of those energies' mean size.", "method": "Plane-wave PAW DFT in our DFT code. rev-vdW-DF2 made the structures and vibrations, from starts that learned potentials proposed, and r²SCAN+rVV10, optB88-vdW and RPBE are single points on those structures. optB88-vdW is close kin to rev-vdW-DF2, so their agreement shows little. RPBE has no dispersion, so it binds large fragments too weakly, to the slab and to each other. A star marks what is adsorbed. Energies are electronic, with no zero-point energy unless they say so. PET-MAD ran with D3 dispersion. The slab is Ni42Si48, with its lowest 51 atoms held, in a cell of 1.16 nm² by 25 Å, with a dipole correction. Its k-mesh is 2×2 shifted for structures and 3×3 shifted for energies, which are extrapolated from a Gaussian smearing of 0.2 eV. Each energy had a search for lower electronic states. rev-vdW-DF2's also tested for a magnet, and the other methods have spin only where it found one. In a bond or a structure the slab's atoms are marked (s) and the layer's (l), and z is from the slab's highest atom under the layer alone. Atoms count as bonded within 1.22 times the sum of their covalent radii plus 0.1 Å, and hollows of different stacking aren't told apart. Wavenumbers are with the slab held still, so by the reduced mass the stretch of a bond to one of its atoms is too low, by up to about half where that atom is much the lighter. The layer is held still too, so the stretch of a heavy atom's bond to one of its light atoms can be several times too low. The layer's copies are spectators, and whatever the equation names is added to them. Every structure has that same count, which stay whole on the slab but are arranged anew, and its energy is taken against the layer alone, as its own search arranged it, which needn't be the lowest way. What is added can squeeze the spectators into the rest of a small cell, which can cost more than on a wide face at this coverage. Only a metal atom that is added, bare or in a complex, may bond to spectators, and not if one of its ligands is their like. Any other bond to one counts as another species, and so as another step. Whether such a layer would form, or last at a process's temperature, isn't tested here.", "the_layer_alone_in_rev-vdW-DF2": {"copies_by_their_bonds": {"P to 1 Ni": 3}}, "known_errors": ["Against 9 binding energies of H, O and small molecules on Ru, Rh and Ir, derived from measurements, the mean absolute error was 0.33 eV (29% of the mean size) in rev-vdW-DF2, 0.49 (43%) in r²SCAN+rVV10, 0.33 (29%) in optB88-vdW and 0.29 (25%) in RPBE. In rev-vdW-DF2, all of them were too strong. RPBE's error is mostly that of NH₃ and two alkanes, which it binds too weakly or not at all. In rev-vdW-DF2, 7 differences between them of over 0.2 eV (0.61 on average) were 25% off, and 100% had the right sign. So rev-vdW-DF2 missed our pass mark (0.2 eV and 25%, with differences under 50% off and 85% right in sign). Trends between faces are barely tested. No measured case had a halogen, a precursor or a large ligand, or was on Mo or a compound.", "That check is of clean faces. Among spectators only two values were checked, water's binding among O on Ru and CO's barrier to burning among O on Rh (with 0.44 of a layer, against the measured 0.5), and the mean absolute error was 0.18 eV (20% of the mean size) in rev-vdW-DF2, 0.33 (37%) in r²SCAN+rVV10, 0.18 (21%) in optB88-vdW and 0.27 (30%) in RPBE. These are too few for a pass.", "A lower arrangement may exist. A fragment that is no step's reactant has seldom had such a start.", "Of 161 random states and tops on covered faces, a search twice as long from another seed found one lower by over 0.1 eV for 29 (18%), by 1.12 eV at most, and only a higher one for 25. It found one for 1 of the 2 that had none.", "In 14 random cases with no spin in the narrower cells, VASP's r²SCAN+rVV10 gave the saddles' heights over their two ends within 0.008 eV of this program's on average (1.0% of their mean size), and 0.04 eV at worst."], "search": "The learned potential PET-MAD relaxed 62 starts, and then 32 changes to the lowest. Some were set aside, as it broke up (1 start). Another learned potential relaxed the lowest again. DFT relaxed 5 of the proposed structures.", "reaction": "SiH4(g) + HCl(g) → SiH2Cl* + 1.5 H2(g)", "its_energy_eV": {"covered": {"rev-vdW-DF2": -1.75, "r²SCAN+rVV10": -1.92, "optB88-vdW": -1.84, "RPBE": -0.81, "range": "1.11 eV, 70% of their mean size (0.17 eV without RPBE)", "signs": "agree"}, "clean": {"rev-vdW-DF2": -1.77, "r²SCAN+rVV10": -1.88, "optB88-vdW": -1.83, "RPBE": -1.18}}, "rise_from_the_clean_face_eV": {"rev-vdW-DF2": 0.01, "r²SCAN+rVV10": -0.04, "optB88-vdW": -0.02, "RPBE": 0.37, "range": "0.41 eV, 373% of their mean size (0.05 eV without RPBE)", "signs": "differ, but only by RPBE's"}, "in_rev-vdW-DF2": {"bonded": "Si to 1 Si", "bonded_on_the_clean_face": "Si to 1 Si", "bonds_to_the_slab_Å": {"Si1–Si(s)": [2.37]}, "own_bonds_Å": {"Si1–H2": 1.49, "Si1–H3": 1.49, "Si1–Cl4": 2.1}, "bader_charge_e": -0.04, "bader_charges_e": {"Si1": 1.93, "H2": -0.62, "H3": -0.62, "Cl4": -0.72}, "work_function_eV": {"the_layer_alone": 5.04, "with_it": 4.97}, "wavenumbers_cm-1": "75 91 128 134 271 426 479 711 774 892 2159 2181", "to_the_nearest_spectators_Å": ["Si1–F(l) 2.93", "Cl4–F(l) 3.22", "Cl4–P(l) 3.72"], "structure_Å": "Si1 0.00 0.00 2.34; H2 1.14 -0.27 3.26; H3 -1.26 -0.61 2.86; Cl4 -0.31 2.07 2.50; Si(s) 0.54 -0.58 0.10; F(l) 0.24 -2.83 3.06; F(l) -3.40 1.27 2.96; P(l) 3.12 3.45 2.05"}, "run_times": ["a search for a fragment's layers with the learned potential PET-MAD (126 atoms): 3,081 s on 16 vCPUs (AMD EPYC).", "anneals by molecular dynamics, and relaxations with a learned potential, and not DFT (102 atoms): 28 s on one shared H100.", "relaxations with a learned potential, and not DFT, 2 runs (102 to 106 atoms): 1 to 2 s each on one shared H100.", "rev-vdW-DF2 relaxation of a slab in our DFT code, 9 runs (102 to 106 atoms): 90 to 167 s each on 16 vCPUs (AMD EPYC, Intel Xeon).", "rev-vdW-DF2 single point on a slab in our DFT code, with a search for lower electronic states, 3 runs (102 to 106 atoms): 101 to 438 s each on 16 vCPUs (AMD EPYC, Intel Xeon).", "a search for a fragment's poses with the learned potential PET-MAD (94 atoms): 225 s on 16 vCPUs (AMD EPYC).", "a search for a fragment's poses among spectators with the learned potential PET-MAD (106 atoms): 470 s on 16 vCPUs (Intel Xeon).", "r²SCAN+rVV10 single point on a slab in our DFT code, with a search for lower electronic states, 2 runs (102 to 106 atoms): 164 to 225 s each on 16 vCPUs (AMD EPYC).", "optB88-vdW single point on a slab in our DFT code, with a search for lower electronic states, 2 runs (102 to 106 atoms): 48 to 63 s each on 16 vCPUs (AMD EPYC).", "RPBE single point on a slab in our DFT code, with a search for lower electronic states, 2 runs (102 to 106 atoms): 51 to 61 s each on 16 vCPUs (AMD EPYC, Intel Xeon).", "rev-vdW-DF2 force constants of an adsorbate by finite differences in our DFT code (106 atoms): 684 s on 16 vCPUs (Intel Xeon)."]}